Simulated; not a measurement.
{"formula": "Mg3Pd2Ga9", "space_group": "Immm", "property": "relaxed structure and formation energy", "method": {"name": "r²SCAN", "program": "dft", "known_error": "On alloys and other crystals with few anions or none in our tests, it missed measured formation enthalpies by 0.05 eV per atom and volumes by 1.5% on average. Its competing phases and elements may have used any of our builds. Put on one zero, their energies agreed within 0.13 meV per atom in nine of ten, but about one magnetic run in fifty ended in another state."}, "notes": ["A learned potential took the relaxation's first steps, and DFT finished it. No distortion of lower symmetry was looked for, except any that an order of spins or orbitals brings, so the crystal may be unstable against one.", "The hull is built from a list of measured and predicted phases of these elements, in the same method. Most of those were relaxed by a learned potential and then loosely by DFT, which in a few left the potential's cell as it was.", "In our tests the cohesive energies of 22 transition metals missed by 0.4 eV per atom on average, and a compound carries its elements' errors in proportion.", "The states at the Fermi level are averaged over about 0.1 eV.", "A label such as Mg1 counts that element's sites, in the structure's order.", "The formation energy is relative to hcp Mg, fcc Pd (ferromagnetic in r²SCAN, unlike the real metal; the moments lower that metal by about 10 meV per Pd atom) and α-Ga.", "Our list of phases has no other structure of this formula, so none was compared."], "structure": {"cell": {"a": 4.116, "b": 9.779, "c": 11.855}, "sites": [["Mg", "2a", 0, 0, 0], ["Mg", "4i", 0, 0, 0.3015], ["Pd", "4h", 0, 0.1677, 0.5], ["Ga", "2d", 0.5, 0, 0.5], ["Ga", "8l", 0, 0.2858, 0.1408], ["Ga", "8l", 0, 0.3715, 0.3516]], "relaxed_in": "r²SCAN", "before_relaxation": {"source": "a calculated one from the Alexandria database", "space_group": "Immm", "cell": {"a": 4.376, "b": 9.7, "c": 11.707}, "sites": [["Mg", "2a", 0, 0, 0], ["Mg", "4i", 0, 0, 0.2922], ["Pd", "4h", 0, 0.1544, 0.5], ["Ga", "2d", 0.5, 0, 0.5], ["Ga", "8l", 0, 0.2827, 0.1421], ["Ga", "8l", 0, 0.368, 0.3593]]}}, "values": {"formation_energy_eV_per_atom": -0.288, "energy_above_hull_meV_per_atom": 18, "cohesive_energy_eV_per_atom": 3.07, "band_gap_eV": 0.0, "states_at_fermi_level_per_eV_per_atom": 0.22, "unenhanced_sommerfeld_coefficient_mJ_per_K2_per_mol_of_atoms": 0.53, "density_g_per_cm3": 6.36, "volume_Å3_per_atom": 17.04, "magnetic_order": "none", "dimensions_of_bonding": 3, "is_polar": false, "nearest_neighbours_Å": {"Ga–Ga": 2.51, "Pd–Ga": 2.63, "Mg–Pd": 2.87, "Mg–Ga": 2.98}, "neighbours": {"Mg1": "12 Ga (8 at 2.98 and 4 at 3.26 Å) and 2 Mg at 3.57 Å", "Mg2": "2 Pd at 2.87 Å, 12 Ga at 3.01 to 3.38 Å and 1 Mg at 3.57 Å", "Pd": "8 Ga (2 at 2.63, 2 at 2.66 and 4 at 2.69 Å) and 2 Mg at 2.87 Å", "Ga1": "4 Pd at 2.63 Å, 4 Ga at 2.68 Å and 4 Mg at 3.13 Å", "Ga2": "4 Ga (2 at 2.57, 1 at 2.64 and 1 at 2.68 Å), 2 Pd at 2.69 Å and 4 Mg (2 at 3.01, 1 at 3.26 and 1 at 3.38 Å) [3 more Ga at 3.34 to 3.38 Å]", "Ga3": "4 Ga (1 at 2.51, 2 at 2.57 and 1 at 2.64 Å), 1 Pd at 2.66 Å and 4 Mg (2 at 2.98 and 2 at 3.02 Å)"}, "shortest_distances_of_other_pairs_Å": {"Pd–Pd": 3.28}, "lowest_mixture_of_other_formulas": [{"formula": "MgPdGa2", "space_group": "Cmcm", "share_of_atoms": 0.571, "formation_energy_eV_per_atom": -0.476, "structure_is_from": "OQMD"}, {"formula": "Mg2Ga5", "space_group": "I4/mmm", "share_of_atoms": 0.25, "formation_energy_eV_per_atom": -0.137, "structure_is_from": "the Materials Project"}, {"formula": "Ga", "share_of_atoms": 0.179}], "energy_above_that_mixture_meV_per_atom": 18}, "notes_on_the_results": {"notes": ["The relaxed crystal is itself among the listed phases, one from Alexandria.", "No moments survive from a start with parallel spins."]}, "run_times": {"relaxation_and_ground_state": ["The learned potential PET-MAD, first guess at the structure, which DFT may not use (14 atoms): 14 s on 4 vCPUs (AMD EPYC).", "r²SCAN single point, 3 runs (14 atoms): from 11 s (135 k-points, light settings) to 18 s (135 k-points, spin-polarised, light settings) on 4 vCPUs (AMD EPYC), summing to 46 s.", "r²SCAN single point (14 atoms, 375 k-points): 12 s on 16 vCPUs (AMD EPYC).", "r²SCAN relaxation, 2 runs (14 atoms): 16 s (160 k-points, 7 steps) and 20 s (375 k-points, 5 steps) on 16 vCPUs (AMD EPYC).", "r²SCAN single point with band energies (14 atoms, 192 k-points, bands at 166 k-points): 26 s on 16 vCPUs (AMD EPYC).", "Together these used 24 vCPU-minutes."]}}